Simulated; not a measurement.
{"formula": "NbIrSe4", "space_group": "Pmn2_1", "property": "one free layer's structure and bands, and the energy to peel it off the crystal", "method": {"name": "r²SCAN+rVV10, with HSE06 for the gap that is marked so", "program": "dft", "known_error": "In our tests its exfoliation energies lay within the wide scatter of measurements for three crystals and 35% under the one measurement for a fourth, the gaps of 11 monolayers were on average a fifth narrower than tunnelling spectra give on a substrate (which itself narrows them), and the ionisation energies of three dichalcogenides were within 0.15 eV of the usual values on a substrate, so that with the narrow gaps their affinities came out 0.4 to 0.6 eV too large, while wide-gap BN's ionisation energy was 1.5 eV too small. Those tests were all without HSE06."}, "notes": ["X lies along the layer's a, and Y along its b.", "The layer's other figures leave out spin–orbit coupling.", "The shortest contact between the crystal's layers is Se–Se.", "The layer was relaxed with about 14 Å of vacuum between its images, keeping its symmetry, and wasn't tested for distortions or unstable vibrations. Its cell is converged to about 0.3% by its stress, with any steps made between relaxations in fixed cells.", "The space group and the ground state are the bulk crystal's, as are the sizes of the errors in the later notes, though their warnings about the method hold for the layer too.", "The remaining notes are on the crystal's structure and ground state.", "The ground state's band edges weren't searched for again with spin–orbit coupling, so its gap with that may be too wide. The ground state's two gaps alone don't show whether spin–orbit coupling has inverted the bands."], "caution": "Some of these results are doubtful; see the notes after them.", "values": {"exfoliation_energy_meV_per_Å2": 22.6, "exfoliation_energy_meV_per_atom": 80, "layer_band_gap_eV": 0.28, "layer_gap_is_direct": null, "layer_least_direct_gap_eV": 0.29, "layer_least_direct_gap_at": "Y", "layer_band_gap_hse06_eV": 0.61, "layer_band_gap_with_spin_orbit_eV": 0.2, "layer_ionisation_energy_eV": 5.35, "layer_electron_affinity_eV": 5.07, "layer_magnetic_order": "none", "layer_thickness_between_outermost_nuclei_Å": 3.58, "layer_strain_when_freed_percent": -0.2, "layer_spacing_in_the_crystal_Å": 6.21, "shortest_contact_between_layers_Å": 3.6}, "structure": {"free_layer": {"layer_group_in_its_standard_setting": "p2_1/m11", "cell": {"a": 3.596, "b": 11.689, "gamma": 90.0}, "columns": ["element", "x", "y", "height_Å"], "atoms": [["Ir", 0.75, 0.3587, -0.033], ["Ir", 0.25, 0.6413, 0.033], ["Nb", 0.75, 0.8429, -0.065], ["Nb", 0.25, 0.1571, 0.065], ["Se", 0.25, 0.7889, -1.791], ["Se", 0.25, 0.3042, -1.694], ["Se", 0.75, 0.0465, -1.379], ["Se", 0.75, 0.5453, -1.287], ["Se", 0.25, 0.4547, 1.287], ["Se", 0.25, 0.9535, 1.379], ["Se", 0.75, 0.6957, 1.694], ["Se", 0.75, 0.2111, 1.791]], "relaxed_in": "r²SCAN+rVV10"}, "bulk_crystal": {"cell": {"a": 3.604, "b": 11.713, "c": 12.421}, "sites": [["Ir", "2a", 0, 0.0339, 0], ["Ir", "2a", 0, 0.2488, 0.4941], ["Nb", "2a", 0, 0.551, 1.003], ["Nb", "2a", 0, 0.7647, 0.4936], ["Se", "2a", 0, 0.0619, 0.3939], ["Se", "2a", 0, 0.1824, 0.8548], ["Se", "2a", 0, 0.3468, 0.1094], ["Se", "2a", 0, 0.3952, 0.6417], ["Se", "2a", 0, 0.5607, 0.3888], ["Se", "2a", 0, 0.6966, 0.8603], ["Se", "2a", 0, 0.8472, 0.0996], ["Se", "2a", 0, 0.9131, 0.634]], "relaxed_in": "r²SCAN+rVV10", "starting_structure": "a guess, made by putting other elements into another crystal's structure, and relaxing or resizing it with learned potentials"}}, "ground_state": {"method": "r²SCAN+rVV10", "program": "dft", "energy_above_hull_meV_per_atom": 0, "magnetic_order": "none"}, "notes_on_the_results": {"notes": ["The layer's gap comes out indirect, with its valence top at Y and its conduction bottom at Γ, but by under 0.1 eV, too little for the method to settle.", "In HSE06, by the DFT code, at the same positions and without spin–orbit coupling, the layer's gap is 0.61 eV, direct or nearly so. The crystal's gap in HSE06 is 0.53 eV.", "In the DFT code's r²SCAN+rVV10, the layer's gap is 0.20 eV with spin–orbit coupling and 0.28 eV without. The gaps alone don't show whether it has inverted the bands.", "The remaining notes are on the crystal's structure and ground state.", "In r²SCAN+rVV10, a gap as narrow as this crystal's is often half the real one, or less."]}, "run_times": {"this_property": ["r²SCAN+rVV10 single point, 8 runs (24 atoms, 81 k-points): 21 to 56 s each on 16 vCPUs (AMD EPYC), summing to 4.6 min.", "r²SCAN+rVV10 single point, 3 runs (12 atoms, cell with vacuum): from 19 s to 21 s (both of those: 27 k-points) on 4 vCPUs (AMD EPYC), summing to 60 s.", "r²SCAN+rVV10 relaxation in a fixed cell, 4 runs (12 atoms, 27 k-points, cell with vacuum, 5 steps): 13 to 17 s each on 16 vCPUs (AMD EPYC), summing to 58 s.", "r²SCAN+rVV10 single point with band energies, 4 runs (12 atoms, 27 k-points, cell with vacuum): from 19 s (bands at 43 k-points) to 26 s (bands at 77 k-points) on 16 vCPUs (AMD EPYC), summing to 83 s.", "HSE06 single point with band energies, 4 runs: from 19 s (12 atoms, 10 k-points, bands at 2 k-points, cell with vacuum) to 1.7 min (24 atoms, 32 k-points, bands at 4 k-points) on 32 vCPUs (AMD EPYC), summing to 3.8 min.", "HSE06 single point, 2 runs: 21 s (12 atoms, 10 k-points, cell with vacuum) and 60 s (24 atoms, 32 k-points) on 32 vCPUs (AMD EPYC).", "r²SCAN+rVV10+SOC single point with band energies, 2 runs (12 atoms, 20 k-points, cell with vacuum): 25 s (bands at 12 k-points) and 25 s (with a search for the band edges over many further k-points) on 16 vCPUs (AMD EPYC).", "Together these used 4.9 vCPU-hours."]}}